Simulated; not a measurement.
{"formula": "YAl2", "space_group": "Fd-3m", "property": "relaxed structure and ground state", "method": {"name": "r²SCAN+rVV10", "program": "dft", "in_general": "The crystal is relaxed with density functional theory in a plane-wave PAW code, using r²SCAN+rVV10, with spin. That is r²SCAN, a meta-GGA functional, with the nonlocal rVV10 term for dispersion forces. DFT starts from a learned potential's guess (PET-MAD or PET-OMat) where that lies near the starting structure, and from the starting structure too where the guess goes far. A few collinear magnetic orders are tried wherever a moment survives, and the relaxation keeps the starting symmetry unless such an order lowers it. All this is at 0 K, for perfectly ordered crystals, without zero-point energy, spin–orbit coupling or a Hubbard U."}, "structure": {"origin_choice": 2, "cell": {"a": 7.839}, "sites": [["Y", "8a", 0.125, 0.125, 0.125], ["Al", "16d", 0.5, 0.5, 0.5]], "relaxed_in": "r²SCAN+rVV10", "starting_structure": "a calculated one from the Materials Project", "before_relaxation": {"space_group": "Fd-3m", "origin_choice": 2, "cell": {"a": 7.849}, "sites": [["Y", "8a", 0.125, 0.125, 0.125], ["Al", "16d", 0.5, 0.5, 0.5]]}}, "values": {"volume_Å3_per_atom": 20.07, "density_g_per_cm3": 3.94, "formation_energy_eV_per_atom": -0.588, "cohesive_energy_eV_per_atom": 4.53, "band_gap_eV": 0.0, "magnetic_order": "none"}, "notes_on_the_results": {"notes": ["Relaxed YAl₂: space group Fd-3m, 6 atoms in the primitive cell, 20.07 Å³ per atom, 3.94 g/cm³", "Neighbours: Y has 12 Al at 3.25 Å and 4 Y at 3.39 Å. Al has 6 Al at 2.77 Å and 6 Y at 3.25 Å [icosahedron].", "Formation energy: −0.588 eV per atom, from hcp Y (space group P6_3/mmc, ferromagnetic in r²SCAN+rVV10, unlike the real metal; the moments lower it by about 40 meV per atom) and fcc Al (space group Fm-3m).", "Cohesive energy: 4.53 eV per atom, from free atoms. The elements' own are Y 4.34, Al 3.74. The calculated values leave out spin–orbit coupling.", "Magnetism: no moments. No lower state came from starting with parallel or opposed spins.", "Band gap (r²SCAN+rVV10): none, so it is a metal. The density of states at the Fermi level, averaged over about 0.1 eV, is 0.60 per eV per atom."]}, "run_times": {"this_calculation": ["r²SCAN+rVV10 single point, 9 runs (6 atoms): from 5 s (8×8×8 k-mesh, light settings) to 18 s (7×7×7 k-mesh, spin-polarised, light settings) on 4 vCPUs (Intel Xeon), summing to 96 s.", "r²SCAN+rVV10 single point, 3 runs (12 atoms, spin-polarised, light settings): from 8 s (256 k-points) to 21 s (216 k-points) on 16 vCPUs (Intel Xeon), summing to 40 s.", "r²SCAN+rVV10 relaxation (6 atoms, 7×7×7 k-mesh, 4 steps): 10 s on 4 vCPUs (Intel Xeon).", "r²SCAN+rVV10 single point with band energies (6 atoms, 7×7×7 k-mesh, bands at 72 k-points): 12 s on 4 vCPUs (Intel Xeon).", "Together these used 19 vCPU-minutes."]}}